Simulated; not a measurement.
{"formula": "C32H24Br4N8O10Zn", "space_group": "P-1", "property": "Bader charges", "method": {"name": "r²SCAN+rVV10, with Bader's analysis of the density", "program": "our DFT code", "known_error": "In our tests on over 100 crystals, our DFT code's and VASP's mean charges of an element differed by 0.01 e in the median, and by about 0.3 e at most, in perchlorates, where our DFT code's match a calculation with all the electrons."}, "notes": ["Sites are numbered by element in the order of the structure's list, and are given only where an element's atoms differ by 0.05 e or more.", "A Bader charge is not an oxidation state: in a salt it's usually smaller, and in an alloy it also counts how the atoms share the space.", "Our own script averages the atoms' charges, and gives any maximum of the density on a bond between two like atoms of a non-metal or metalloid to those atoms.", "The remaining notes are on the crystal's structure and ground state.", "The gap in r²SCAN+rVV10 is typically 20 to 30% too narrow, by our tests."], "structure": {"cell": {"a": 7.924, "b": 10.64, "c": 11.462, "alpha": 62.13, "beta": 77, "gamma": 83.96}, "sites": [["Zn", "1a", 0, 0, 0], ["C", "2i", 0.0091, 0.9624, 0.3971], ["C", "2i", 0.014, 0.5666, 0.6845], ["C", "2i", 0.0195, 0.9224, 0.285], ["C", "2i", 0.0986, 0.6738, 0.6869], ["C", "2i", 0.1063, 0.49, 0.6198], ["C", "2i", 0.1404, 0.0649, 0.5038], ["C", "2i", 0.1504, 0.0262, 0.4018], ["C", "2i", 0.1524, 0.2777, 0.9497], ["C", "2i", 0.1671, 0.4575, 0.2522], ["C", "2i", 0.2698, 0.7018, 0.6218], ["C", "2i", 0.2784, 0.527, 0.5581], ["C", "2i", 0.2797, 0.3755, 0.9147], ["C", "2i", 0.3281, 0.1664, 0.8369], ["C", "2i", 0.4223, 0.5399, 0.1906], ["C", "2i", 0.4396, 0.3648, 0.8385], ["C", "2i", 0.4637, 0.259, 0.7967], ["O", "2i", 0.0421, 0.9868, 0.815], ["O", "2i", 0.0888, 0.8064, 0.3012], ["O", "2i", 0.2146, 0.8675, 0.0493], ["O", "2i", 0.261, 0.5567, 0.253], ["O", "2i", 0.2809, 0.7112, 0.915], ["N", "2i", 0.1762, 0.1737, 0.9131], ["N", "2i", 0.2618, 0.3865, 0.1948], ["N", "2i", 0.36, 0.6312, 0.5574], ["N", "2i", 0.4267, 0.4384, 0.1564], ["H", "2i", 0.0308, 0.7336, 0.738], ["H", "2i", 0.0469, 0.4033, 0.6188], ["H", "2i", 0.0274, 0.2811, 0.0104], ["H", "2i", 0.1783, 0.8192, 0.1485], ["H", "2i", 0.2433, 0.7973, 0.0153], ["H", "2i", 0.2557, 0.7929, 0.8353], ["H", "2i", 0.2556, 0.4563, 0.9484], ["H", "2i", 0.3388, 0.7854, 0.6208], ["H", "2i", 0.3551, 0.4685, 0.5082], ["H", "2i", 0.3402, 0.0817, 0.8083], ["H", "2i", 0.3882, 0.6683, 0.8868], ["H", "2i", 0.4154, 0.7525, 0.2642], ["Br", "2i", 0.3226, 0.1608, 0.5111], ["Br", "2i", 0.3529, 0.0552, 0.2683]], "relaxed_in": "r²SCAN+rVV10", "starting_structure": "a measured one from the Crystallography Open Database"}, "values": {"mean_charges_e": {"Zn": 1.39, "C": 0.39, "O": -1.23, "N": -1.03, "H": 0.27, "Br": -0.02}, "charges_of_unlike_sites_e": {"C1": 0.05, "C2": 0.01, "C3": 1.81, "C4": -0.01, "C5": -0.02, "C6": -0.05, "C7": -0.04, "C8": 0.55, "C9": 1.14, "C10": 0.56, "C11": 0.56, "C12": 0.01, "C13": 0.56, "C14": 1.15, "C15": 0.02, "C16": 0.0, "O1": -1.26, "O2": -1.25, "O3": -1.27, "O4": -1.13, "O5": -1.23, "N1": -1.32, "N2": -0.73, "N3": -1.29, "N4": -0.77, "H1": 0.09, "H2": 0.13, "H3": 0.1, "H4": 0.64, "H5": 0.63, "H6": 0.59, "H7": 0.11, "H8": 0.05, "H9": 0.09, "H10": 0.09, "H11": 0.63, "H12": 0.13}, "mean_basin_volumes_Å3": {"Zn": 9.0, "C": 9.2, "O": 16.5, "N": 14.1, "H": 4.6, "Br": 33.5}}, "ground_state": {"method": "r²SCAN+rVV10", "program": "our DFT code", "energy_above_hull_meV_per_atom": 301, "magnetic_order": "none"}, "notes_on_the_results": {"notes": ["The remaining notes are on the crystal's structure and ground state.", "Its volume ends 6% smaller than in the measured structure from which it began. The calculation leaves out thermal and zero-point expansion."]}, "run_times": {"this_property": ["Our DFT code, r²SCAN+rVV10 single point with Bader charges (79 atoms, 60 k-points): 79 s on 16 vCPUs (AMD EPYC)."]}}